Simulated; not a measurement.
{"formula": "EuIr2P2", "space_group": "P3_221", "property": "infrared spectrum", "method": {"name": "r²SCAN, from the harmonic vibrations at Γ and the Born charges, with those charges from Berry phases, and with the electronic permittivity in PBEsol+U (U = 8.8 eV on Eu)", "program": "dft", "known_error": "In our tests of r²SCAN on 200 measured infrared and Raman lines of 41 crystals, half of the frequencies were within 1.6% and nine in ten within 7%, soft ones worst, but no intensity was compared with a measurement; none of those tests was on a magnet."}, "notes": ["By symmetry, the optical modes are 6A1, seen in Raman spectra alone; 8A2, seen in infrared spectra alone; and 14E, seen in both Raman and infrared spectra.", "Only a few kinds of bond are examined in naming a mode's motion, so it may also stretch others.", "The magnetic order has less symmetry than the atoms, and the modes are averaged over its domains, so any splitting that it causes is left out.", "The lines are at their harmonic, transverse frequencies. Stability away from Γ wasn't calculated. Intensities are areas, averaged over directions and for a mole of the formula as it's written. A relative one has the largest as 100, and is null where symmetry forbids the line. Brackets give the direction of the field that is absorbed. Only the main shares of the kinetic energy are given.", "The remaining notes are on the crystal's structure and ground state.", "r²SCAN can make the volume of a compound of divalent Eu 5% too small.", "r²SCAN puts europium's filled 4f states too high, so the real gap may be much wider than r²SCAN's.", "The ground state's band edges weren't searched for again with spin–orbit coupling, so its gap with that may be too wide. The ground state's two gaps alone don't show whether spin–orbit coupling has inverted the bands.", "With spin–orbit coupling a gap in r²SCAN is usually too narrow, unless the bands are inverted, so it needn't be nearer the real one than the gap without.", "r²SCAN can choose the wrong magnetic order, or give one to a crystal that really has none."], "caution": "Some of these results are doubtful; see the notes after them.", "values": {"infrared_active_lines": 22, "strongest_line_cm-1": null}, "structure": {"cell": {"a": 6.679, "c": 7.08}, "sites": [["Eu", "3a", 0.3964, 0, "2/3"], ["Ir", "3a", 0.8687, 0, "2/3"], ["Ir", "3b", 0.4882, 0, "1/6"], ["P", "6c", 0.1194, 0.7797, 0.0433]], "relaxed_in": "r²SCAN", "starting_structure": "a calculated one from the Materials Project"}, "ground_state": {"method": "r²SCAN", "program": "dft", "energy_above_hull_meV_per_atom": 0, "magnetic_order": "antiferromagnetic"}, "notes_on_the_results": {"notes": ["HSE06 gave no electronic permittivity. One of its runs stopped before its end. So PBEsol stood in for HSE06, with a U of 8.8 eV on Eu. In our tests PBEsol+U's value was 8 to 34% above HSE06's in seven magnets, and 81% in one with a narrow gap, so it doesn't compare well with another crystal's in HSE06. In r²SCAN the gap is only 0.29 eV, under the 0.3 eV that we ask of an infrared spectrum. So the spectrum's numbers are only as calculated, and none but the number of lines counts as a value.", "The Born charges, as means over directions and each element's atoms, are 1.46 for Eu, −5.28 for Ir and 4.55 for P. A line's dipole needn't follow from the mean Born charges, since their principal values run from 0.70 to 2.03 for Eu and from −6.74 to −2.06 for Ir.", "Spin–orbit coupling may invert the bands, and these values, which leave it out, could then be far off."]}, "run_times": {"this_property": ["r²SCAN finite-difference Γ-point phonons with their ground state (30 atoms, 72 k-points, spin-polarised): 1.7 h on 16 vCPUs (AMD EPYC).", "r²SCAN single point with Berry-phase polarisation, 46 runs (30 atoms, 6×6×6 k-mesh, spin-polarised): 3.5 to 9.6 min each on 16 vCPUs, summing to 4.2 h.", "HSE06 single point (30 atoms, 24 k-points, spin-polarised): 4.8 min on 16 vCPUs (Intel Xeon).", "HSE06 DFPT permittivity and Born charges with their ground state, unfinished (30 atoms, 24 k-points, spin-polarised): 10 h on 32 vCPUs (AMD EPYC).", "PBEsol+U single point (30 atoms, 24 k-points, spin-polarised): 79 s on 4 vCPUs (AMD EPYC).", "PBEsol+U single point (30 atoms, 72 k-points, spin-polarised): 60 s on 16 vCPUs (AMD EPYC).", "PBEsol+U single point with band energies, 3 runs (30 atoms, 72 k-points, spin-polarised): from 1.9 min (bands at 91 k-points) to 4.1 min (bands at 110 k-points) on 16 vCPUs (AMD EPYC), summing to 8.7 min.", "PBEsol+U DFPT permittivity and Born charges with their ground state (30 atoms, 72 k-points, 144-point k-mesh for the density and further k-points of its own for the field's response, spin-polarised): 28 min on 32 vCPUs (Intel Xeon).", "Together these used 433 vCPU-hours."]}}